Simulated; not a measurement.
{"formula": "LaAgTiO4", "space_group": "P4/nmm", "property": "surface energy and band edges", "of": {"face": "(1 0 1)", "termination": "O, with La at 0.46 Å beneath it as cut"}, "method": {"name": "r²SCAN on a slab, with HSE06 for the band edges that are marked so", "program": "dft", "known_error": "In our tests on ten faces, ionisation energies were on average 0.4 eV off in HSE06 and 0.8 in r²SCAN, and up to 1.1 and 1.7 too low (MgO), and seven faces' affinities 0.3 and 0.4 eV off on average, and up to 0.9 and 1.2; the surface energy is untested."}, "notes": ["The band edges are the crystal's own, and leave out the face's states in the gap.", "The cut parts a slightly buckled plane of atoms, and a face that ends in the whole plane can have very different values.", "The cut breaks 11.5 La–O (2.53 to 2.68 Å), 7.7 Ag–O (2.64 Å) and 3.8 Ti–O (1.93 Å) bonds per nm², for the two new faces together.", "The slab is bare and stoichiometric. A learned potential (PET-OMat) chose its cut and starting positions, from which r²SCAN relaxed it, with its middle held. A reconstruction may have been missed.", "The remaining notes are on the crystal's structure and ground state.", "r²SCAN puts Cu's and Ag's filled d levels too high, so such a compound's gap is typically 0.8 to 1.5 eV too narrow, and can close."], "caution": "Some of these results are doubtful; see the notes after them.", "structure": {"origin_choice": 2, "cell": {"a": 3.717, "c": 13.532}, "sites": [["Ag", "2c", 0.25, 0.25, 0.0759], ["La", "2c", 0.25, 0.25, 0.3923], ["Ti", "2c", 0.25, 0.25, 0.7739], ["O", "2c", 0.25, 0.25, 0.5692], ["O", "2c", 0.25, 0.25, 0.9046], ["O", "4f", 0.75, 0.25, 0.2649]], "relaxed_in": "r²SCAN", "starting_structure": "a measured one from the Crystallography Open Database", "slab": {"atoms": 140, "thickness_A": 17.9, "surface_cell": {"a": 7.43, "b": 14.03, "gamma": 90.0}}}, "values": {"surface_energy_J_per_m2": 0.84, "ionisation_energy_eV": 5.52, "electron_affinity_eV": 3.59, "ionisation_energy_hse06_eV": 6.32, "electron_affinity_hse06_eV": 3.25, "gap_at_face_eV": 1.56, "filled_surface_states_above_valence_top_eV": 0.23, "empty_surface_states_below_conduction_bottom_eV": 0.14, "tensile_surface_stress_averaged_over_directions_N_per_m": 0.6, "outer_atoms_move_out_from_slab_middle_A": {"O": -0.06}}, "ground_state": {"method": "r²SCAN", "program": "dft", "energy_above_hull_meV_per_atom": 83, "magnetic_order": "none"}, "notes_on_the_results": {"notes": ["Relaxing doubles the face's cell.", "It moves O atoms by up to 1.5 Å, so the values are of a face that has rearranged, and may no longer end as it was cut.", "The surface stress isn't converged with thickness: a thinner slab gives -0.1 N/m."]}, "run_times": {"this_property": ["The learned potential PET-OMat, first guess at the structure, which DFT may not use (14 atoms): 10 s on 4 vCPUs (AMD EPYC).", "The learned potential PET-OMat, screening and relaxations of candidate slabs, 3 runs (at most 128 atoms): from 92 s (1 face) to 13 min (12 faces) on 16 vCPUs (AMD EPYC), summing to 18 min.", "r²SCAN relaxation in a fixed cell, 6 runs (cell with vacuum): from 20 s (28 atoms, 15 k-points, 8 steps) to 5.0 min (140 atoms, 6 k-points, 13 steps) on 16 vCPUs (AMD EPYC), summing to 9.1 min.", "r²SCAN single point, 6 runs: from 14 s (14 atoms, 84 k-points) to 31 s (28 atoms, 18 k-points, cell with vacuum) on 4 vCPUs (AMD EPYC), summing to 2.4 min.", "r²SCAN single point, 6 runs (cell with vacuum): from 20 s (42 atoms, 12 k-points) to 86 s (140 atoms, 6 k-points) on 16 vCPUs (AMD EPYC), summing to 4.1 min.", "r²SCAN single point with band energies, 3 runs (cell with vacuum): from 49 s (56 atoms, 18 k-points, bands at 26 k-points) to 3.5 min (140 atoms, 6 k-points, bands at 17 k-points) on 16 vCPUs (AMD EPYC), summing to 5.5 min.", "r²SCAN single point with band energies, 2 runs (14 atoms, bands at 1 k-point): 8 s (50 k-points) and 9 s (36 k-points) on 4 vCPUs (AMD EPYC).", "HSE06 single point with band energies (14 atoms, 50 k-points, bands at 3 k-points): 22 s on 16 vCPUs (AMD EPYC).", "HSE06 single point, 2 runs (cell with vacuum): 4.5 min (28 atoms, 8 k-points) and 6.4 min (42 atoms, 4 k-points) on 16 vCPUs (AMD EPYC).", "HSE06 single point (84 atoms, 2 k-points, cell with vacuum): 2.1 min on 16 vCPUs (AMD EPYC).", "Together these used 14 vCPU-hours.", "These runs were for 3 cuts of its faces together."]}}